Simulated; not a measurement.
{"material": "amorphous Ta₁O₁.₅₂N₀.₆₅ on 4H-SiC", "family": "amorphous insulators on GaN and silicon carbide", "design": {"channel": "4H-SiC", "host": "Ta", "guest": null, "share": 0.3, "nitrogen": 0.3}, "what": "one cell of amorphous Ta₁O₁.₅₂N₀.₆₅", "formula": "Ta31N21O46", "method": "Quenched from the melt with the learned potential PET-MAD, which also gave the vibrations, and relaxed with its cell in r²SCAN (our DFT code). The gap with vibrations is from one snapshot, so its difference from the gap at rest is noisy. A gap is at Γ. It passes over one filled level for every 20 anions, and up to as many empty ones that are spread over fewer than ten atoms. The optical permittivity is from r²SCAN in VASP.", "check_against_measurements": {"summary": "Barriers for holes were compared with 18 photoemission values from three groups, mostly of simple oxides on GaN. A change of insulator within one group's values was 0.63 eV off, against 1.03 eV for predicting no change, but among the metal oxides alone it was hardly better than predicting no change. Barriers for electrons failed the same check (1.6 eV off, no better than no change), and oxynitrides, the interface's own dipole and the other properties are unchecked.", "properties": {"barrier for holes": {"bar": "missed, with an error in a change of 0.63 eV, where 0.5 was allowed and predicting no change gives 1.03", "least_change_taken_as_resolved": "0.65 eV"}}, "failed": {"barrier for electrons": "an error in a change of 1.63 eV, against a bar of 0.50 and 1.60 for predicting no change"}}, "known_limit": "Against 12 measured cases on GaN and SiC, ten of this method's conduction edges were within about 0.8 eV, as often high as low. MgO's was about 3 eV too low, and that of an oxide of Al and Ti 1.5 eV too high. So a change in the barrier for electrons between insulators was no better than predicting none.", "caveats": ["By our own rule, a cell is partly crystallised if its cations' strongest Bragg peak is over half a perfect crystal's. Glassy ones have 0.15 to 0.4 of it, and some lie between.", "The hybrid's gaps of these glasses can miss those of real films by about 2 eV either way. Silica's is 9.9 eV against a measured 8.9 (Afanas'ev and Stesmans, 2000), and MgO's barriers on GaN are 2.3 eV for holes and 0.1 for electrons, against a measured 1.2 and 2.8 (Supardan and colleagues, 2019)."], "quench_ps": 14.1, "partly_crystallised": false, "density_g_cm3": 7.638, "optical_permittivity_zz": 5.204, "gap_ev": {"r2scan": 2.934, "hse06": 3.746, "dielectric_dependent_pbe0": 4.047, "dielectric_dependent_pbe0_with_vibrations": 3.769}, "cations": {"Ta": {"anions_around": 5.484, "median_bond_angstrom": 1.979}}, "largest_force_left_ev_angstrom": 0.027, "structure_from_learned_potential": {"lattice_angstrom": [[11.345, 0.0, 0.0], [0.0, 11.345, 0.0], [0.0, 0.0, 11.345]], "sites_fractional": [["N", 0.644, 0.4342, 0.4514], ["N", 0.0173, 0.0636, 0.9731], ["O", 0.2573, 0.1546, 0.5453], ["N", 0.791, 0.0217, 0.2622], ["Ta", 0.6776, 0.6492, 0.0671], ["O", 0.1685, 0.9497, 0.6292], ["O", 0.3948, 0.3943, 0.3006], ["Ta", 0.1678, 0.0616, 0.2742], ["Ta", 0.0206, 0.3656, 0.4442], ["O", 0.7689, 0.9683, 0.9898], ["O", 0.0573, 0.0853, 0.4477], ["Ta", 0.2797, 0.8559, 0.0597], ["N", 0.6938, 0.5003, 0.7076], ["O", 0.8707, 0.9339, 0.4811], ["O", 0.7351, 0.8522, 0.6942], ["Ta", 0.742, 0.5381, 0.5565], ["O", 0.0319, 0.2765, 0.5964], ["O", 0.6235, 0.5105, 0.1838], ["Ta", 0.2516, 0.853, 0.5183], ["O", 0.939, 0.8657, 0.1248], ["N", 0.424, 0.1976, 0.8352], ["O", 0.146, 0.3881, 0.7666], ["Ta", 0.444, 0.1806, 0.6686], ["N", 0.4026, 0.8121, 0.4292], ["Ta", 0.2737, 0.3396, 0.1472], ["Ta", 0.8007, 0.152, 0.6808], ["Ta", 0.5403, 0.4811, 0.3155], ["N", 0.8553, 0.2993, 0.7509], ["Ta", 0.9532, 0.2739, 0.175], ["O", 0.5835, 0.1038, 0.0529], ["O", 0.0274, 0.5169, 0.3644], ["O", 0.4019, 0.8398, 0.1723], ["O", 0.6193, 0.7554, 0.1799], ["Ta", 0.5177, 0.8347, 0.2954], ["Ta", 0.9181, 0.4924, 0.0394], ["Ta", 0.0071, 0.725, 0.1722], ["O", 0.9227, 0.4972, 0.8408], ["N", 0.921, 0.2651, 0.3515], ["Ta", 0.1721, 0.1048, 0.9334], ["N", 0.3365, 0.7499, 0.9296], ["O", 0.2176, 0.9398, 0.3766], ["Ta", 0.691, 0.8983, 0.8553], ["Ta", 0.5179, 0.2288, 0.9651], ["Ta", 0.9953, 0.4145, 0.7091], ["Ta", 0.6575, 0.1038, 0.2075], ["N", 0.3465, 0.5268, 0.7987], ["O", 0.8164, 0.1839, 0.1088], ["O", 0.997, 0.7294, 0.3361], ["O", 0.9452, 0.0725, 0.6706], ["O", 0.6148, 0.2269, 0.6566], ["O", 0.2272, 0.2388, 0.0243], ["N", 0.0068, 0.0984, 0.2217], ["N", 0.2679, 0.967, 0.9072], ["O", 0.2917, 0.4916, 0.0723], ["N", 0.2691, 0.1963, 0.2819], ["Ta", 0.76, 0.8267, 0.531], ["Ta", 0.3704, 0.5872, 0.9512], ["O", 0.7104, 0.747, 0.9358], ["O", 0.872, 0.4245, 0.1849], ["Ta", 0.6335, 0.2566, 0.4765], ["O", 0.719, 0.0601, 0.7866], ["N", 0.771, 0.1496, 0.5054], ["N", 0.9076, 0.4675, 0.5527], ["O", 0.1125, 0.346, 0.1963], ["O", 0.6476, 0.8458, 0.4126], ["O", 0.4099, 0.0186, 0.6798], ["O", 0.543, 0.9991, 0.2706], ["O", 0.5296, 0.5915, 0.9887], ["O", 0.047, 0.5869, 0.0708], ["O", 0.3585, 0.5564, 0.5441], ["O", 0.6412, 0.3162, 0.9019], ["O", 0.8406, 0.6472, 0.1231], ["O", 0.1, 0.5453, 0.6223], ["N", 0.8476, 0.6827, 0.5205], ["O", 0.3591, 0.3311, 0.6389], ["O", 0.1551, 0.1508, 0.7741], ["Ta", 0.1078, 0.106, 0.6182], ["Ta", 0.8927, 0.0849, 0.3855], ["O", 0.2198, 0.0152, 0.1244], ["N", 0.5291, 0.9029, 0.8626], ["O", 0.438, 0.3068, 0.0831], ["N", 0.4773, 0.2092, 0.4797], ["Ta", 0.4532, 0.6913, 0.5414], ["N", 0.1615, 0.775, 0.1336], ["Ta", 0.8986, 0.0229, 0.0816], ["Ta", 0.3783, 0.8865, 0.7997], ["O", 0.7535, 0.5051, 0.9792], ["Ta", 0.2689, 0.4679, 0.6678], ["N", 0.1904, 0.3729, 0.4575], ["O", 0.6393, 0.2385, 0.3005], ["N", 0.3619, 0.7815, 0.654], ["O", 0.62, 0.6758, 0.5668], ["Ta", 0.7551, 0.415, 0.8314], ["O", 0.9759, 0.3399, 0.0105], ["O", 0.5063, 0.633, 0.3581], ["Ta", 0.0088, 0.6293, 0.4824], ["Ta", 0.3141, 0.2695, 0.4283], ["O", 0.1466, 0.7319, 0.5057]]}, "structure_after_r2scan": {"lattice_angstrom": [[11.171, -0.331, 0.154], [-0.331, 11.801, 0.124], [0.154, 0.124, 10.963]], "sites_fractional": [["N", 0.652, 0.4293, 0.4391], ["N", 0.0197, 0.0436, 0.9666], ["O", 0.2659, 0.1661, 0.5602], ["N", 0.7937, 0.0156, 0.2654], ["Ta", 0.6803, 0.6504, 0.0573], ["O", 0.1724, 0.9554, 0.6247], ["O", 0.3897, 0.4067, 0.3045], ["Ta", 0.1719, 0.0693, 0.2752], ["Ta", 0.0319, 0.3707, 0.4207], ["O", 0.7436, 0.9782, 0.0259], ["O", 0.0619, 0.0822, 0.4426], ["Ta", 0.2813, 0.8624, 0.0557], ["N", 0.6837, 0.4819, 0.7086], ["O", 0.8611, 0.9268, 0.4823], ["O", 0.734, 0.8536, 0.7047], ["Ta", 0.744, 0.5302, 0.5566], ["O", 0.0209, 0.2729, 0.5828], ["O", 0.6165, 0.513, 0.1735], ["Ta", 0.2568, 0.8534, 0.5121], ["O", 0.9281, 0.856, 0.1261], ["N", 0.4068, 0.2056, 0.8378], ["O", 0.1504, 0.3752, 0.7549], ["Ta", 0.4415, 0.1872, 0.6664], ["N", 0.3871, 0.7966, 0.4063], ["Ta", 0.2614, 0.346, 0.1477], ["Ta", 0.8004, 0.1522, 0.6811], ["Ta", 0.5404, 0.4901, 0.318], ["N", 0.8511, 0.2947, 0.7537], ["Ta", 0.9453, 0.2704, 0.1717], ["O", 0.5533, 0.1038, 0.0516], ["O", 0.044, 0.5271, 0.3597], ["O", 0.4111, 0.8321, 0.1554], ["O", 0.6326, 0.7526, 0.1779], ["Ta", 0.5218, 0.8277, 0.2845], ["Ta", 0.9205, 0.4928, 0.0385], ["Ta", 1.0, 0.7214, 0.1761], ["O", 0.9293, 0.4801, 0.8411], ["N", 0.9159, 0.2595, 0.3525], ["Ta", 0.178, 0.0999, 0.9383], ["N", 0.3186, 0.7552, 0.9207], ["O", 0.2312, 0.9548, 0.3756], ["Ta", 0.6912, 0.9076, 0.8708], ["Ta", 0.501, 0.2321, 0.9735], ["Ta", 0.9986, 0.4003, 0.6972], ["Ta", 0.6677, 0.0906, 0.1862], ["N", 0.3427, 0.5338, 0.7957], ["O", 0.8199, 0.1767, 0.0975], ["O", 0.9893, 0.7266, 0.3434], ["O", 0.9411, 0.071, 0.6715], ["O", 0.6151, 0.2251, 0.6518], ["O", 0.2046, 0.2416, 0.0356], ["N", 0.0089, 0.1024, 0.2167], ["N", 0.2721, 0.9706, 0.8995], ["O", 0.285, 0.4925, 0.0693], ["N", 0.2638, 0.2078, 0.2894], ["Ta", 0.7564, 0.8116, 0.5441], ["Ta", 0.3614, 0.5997, 0.9462], ["O", 0.732, 0.7594, 0.9374], ["O", 0.8579, 0.4108, 0.1794], ["Ta", 0.6423, 0.2555, 0.4594], ["O", 0.7158, 0.0605, 0.7959], ["N", 0.7669, 0.1438, 0.505], ["N", 0.9097, 0.4622, 0.5419], ["O", 0.1052, 0.3558, 0.2344], ["O", 0.6208, 0.8315, 0.4421], ["O", 0.4211, 0.028, 0.6814], ["O", 0.5516, 0.9847, 0.2662], ["O", 0.5254, 0.6128, 0.9801], ["O", 0.0492, 0.5894, 0.0787], ["O", 0.3656, 0.5724, 0.5411], ["O", 0.6406, 0.3125, 0.9206], ["O", 0.8412, 0.6369, 0.126], ["O", 0.104, 0.5437, 0.6273], ["N", 0.8529, 0.6769, 0.5401], ["O", 0.3788, 0.3471, 0.6265], ["O", 0.1518, 0.1479, 0.7773], ["Ta", 0.1091, 0.0991, 0.6191], ["Ta", 0.8896, 0.0802, 0.3907], ["O", 0.2329, 0.0228, 0.1204], ["N", 0.5286, 0.8942, 0.873], ["O", 0.4245, 0.3108, 0.094], ["N", 0.4808, 0.2165, 0.4676], ["Ta", 0.4648, 0.7036, 0.5321], ["N", 0.1547, 0.7872, 0.1364], ["Ta", 0.9053, 0.0088, 0.0932], ["Ta", 0.3816, 0.891, 0.7939], ["O", 0.7558, 0.5145, 0.9706], ["Ta", 0.2728, 0.4662, 0.6571], ["N", 0.1987, 0.3816, 0.4767], ["O", 0.65, 0.2161, 0.285], ["N", 0.3728, 0.7973, 0.6423], ["O", 0.6255, 0.6584, 0.5738], ["Ta", 0.7548, 0.4086, 0.8333], ["O", 0.9975, 0.3526, 0.02], ["O", 0.5191, 0.6382, 0.3553], ["Ta", 0.0116, 0.6236, 0.4901], ["Ta", 0.3207, 0.2838, 0.4341], ["O", 0.1414, 0.7381, 0.5171]]}, "run_times": ["r²SCAN and HSE06 on the channel's crystal in our DFT code (8 atoms): 8 s on 16 vCPUs (Intel Xeon).", "melt, quench and vibrations of the glass with PET-MAD, 6 runs (98 atoms): 1,614 to 2,679 s each on 4 vCPUs (AMD EPYC).", "r²SCAN relaxation of the glass in our DFT code, 6 runs (98 atoms): 198 to 735 s each on 16 vCPUs (AMD EPYC, Intel Xeon).", "levels of the glass in our DFT code, once with HSE06 and twice with dielectric-dependent PBE0, 6 runs (98 atoms): 195 to 745 s each on 16 vCPUs (AMD EPYC, Intel Xeon).", "melt and quench of the insulator on the channel with PET-MAD, 10 runs (274 atoms): 684 to 1,624 s each on 16 vCPUs (AMD EPYC, Intel Xeon).", "r²SCAN relaxation of the stack in our DFT code, 10 runs (370 atoms): 190 to 437 s each on 16 vCPUs (AMD EPYC, Intel Xeon)."]}